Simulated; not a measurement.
{"formula": "K3Ga2Sb2", "space_group": "Immm", "property": "orbital make-up of the electronic states", "method": {"name": "r²SCAN+rVV10, with Löwdin's projections of the states", "program": "our DFT code", "known_error": "In our tests on 61 crystals, our DFT code and VASP agreed within 0.05 eV on a centre and 1 point on a share nine times in ten, but another choice of orbitals often changes a share by 10 to 60% of itself, and typically moves a centre by 0.1 eV, or by 0.3 for an early metal's d and 0.7 for a metal's p."}, "notes": ["Our DFT code projects the states on free atoms' orbitals, made orthogonal by Löwdin's method, and our own script averages over energy, so counts and shares are approximate.", "A shell's centre is the mean energy of the middle 80% of its filled states, over all its element's atoms, and its marks are the means around their 10% and 90% points. Its count includes its share of the bonds, so a formally empty shell has one too.", "Energies are from the Fermi level, and states are counted down to −17 eV. A shell may have gaps between its marks, so its centre is a mean and needn't be a level. Weight in a distant band can pull a mark far out, and the centre too.", "Densities of states are of both spins, and are converged to about 5%, except beside narrow peaks and in dips. Those at the Fermi level are averaged over about 0.1 eV, so beside a steep edge they take in its tail.", "The empty d shell of K isn't projected on, though those of Ca, Sr and Ba are. So the other atoms' figures take in part of that weight, and can read up to about a fifth higher than they would beside one of those three.", "The rest of the states lies in shells that aren't named, such as most elements' outer s, or in no orbital, as between the atoms. Most metals' empty p shells aren't projected on, so their neighbours' counts and shares take in part of that weight.", "These states are calculated without spin–orbit coupling, which would split Sb 5p."], "structure": {"cell": {"a": 4.331, "b": 5.411, "c": 20.055}, "sites": [["K", "2a", 0, 0, 0], ["K", "4j", 0.5, 0, 0.1839], ["Ga", "4i", 0, 0, 0.4405], ["Sb", "4j", 0.5, 0, 0.3657]], "relaxed_in": "r²SCAN+rVV10", "starting_structure": "a calculated one from the Alexandria database"}, "values": {"filled_shells": {"K 3p": {"electrons_per_atom": 6.0, "centre_eV": -15.14, "lower_mark_eV": -15.3, "upper_mark_eV": -14.9}, "Ga 4s": {"electrons_per_atom": 1.2, "centre_eV": -6.94, "lower_mark_eV": -10.2, "upper_mark_eV": -3.9}, "Ga 4p": {"electrons_per_atom": 2.3, "centre_eV": null, "lower_mark_eV": null, "upper_mark_eV": -0.5}, "Sb 5s": {"electrons_per_atom": 1.6, "centre_eV": -9.25, "lower_mark_eV": -10.3, "upper_mark_eV": -5.4}, "Sb 5p": {"electrons_per_atom": 4.0, "centre_eV": -2.23, "lower_mark_eV": -5.0, "upper_mark_eV": -1.2}}, "states_at_the_fermi_level_per_eV_per_atom": 0.26, "mean_states_per_eV_per_atom_in_ranges_from_the_fermi_level": {"−1.5 to 0 eV": 0.29, "−0.3 to 0 eV": 0.26, "0 to 0.3 eV": 0.18, "0 to 1.5 eV": 0.25}, "shares_at_the_fermi_level_percent": {"Ga 4p": 52, "Sb 5p": 34, "the rest": 14}, "states_at_the_fermi_level_per_eV_per_atom_of_its_element": {"Ga 4s": 0.002, "Ga 4p": 0.47, "Sb 5s": 0.003, "Sb 5p": 0.3}}, "ground_state": {"method": "r²SCAN+rVV10", "program": "our DFT code", "energy_above_hull_meV_per_atom": 0, "magnetic_order": "none"}, "notes_on_the_results": {"notes": ["Part of Ga 4p lies far down, among the s bands, which pull its lower mark down to −9.0 eV, and can pull its centre too, which comes out at −3.14 eV, so neither is given as a value.", "Within 1.5 eV of the Fermi level the density of states, per eV and atom and averaged over about 0.1 eV, is highest (0.63) at the lower end of that range. Within 1.5 eV of the Fermi level it is lowest (0.10) at −0.60 eV."]}, "run_times": {"this_property": ["Our DFT code, r²SCAN+rVV10 single point with density of states (7 atoms, 9×9×9 k-mesh, 16×16×16 k-mesh for the density of states): 2.1 min on 16 vCPUs (Intel Xeon)."]}}